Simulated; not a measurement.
{"series": "recombinative desorption, as the cover of the other sites changes (reaction: Cl* + H* → HCl(g); crystal: Si; face: (001)-2×1; top layers: with its top two layers of Ge; at the two atoms of one dimer (Ge–Cl and Ge–H))", "what_changes": "the cover of the other sites", "about": "These values are gathered from the members' own records, and the series may have further members that aren't given here. A pair of members is compared in the methods that have both. The methods disagree on it if two put it in opposite orders, each by more than any stated margin, and it's otherwise too close to tell if one is within that margin. Signs are counted likewise. A percentage is null where the mean size is within the margin. Agreement between methods doesn't show that they're right.", "quantities": [{"quantity": "the barrier from the lowest earlier minimum on the surface to the saddle, in eV", "methods_and_checks": [{"for": ["H"], "about": "Plane-wave PAW DFT on slabs in the DFT code, with no zero-point terms. A learned potential proposed the structures, r²SCAN+rVV10 converged them, and any other method is a single point on those. This sort of step missed our check against measurements. Against 6 measured barriers to the desorption of H₂ from Si, Ge and diamond, and of HCl and HBr from Ge, with zero-point terms added and the lowest of our mechanisms for each, r²SCAN+rVV10 was off by 0.33 eV on average (15% of their mean size), and too high in 4. On the same structures the error was 0.34 eV (15%) in HSE06-D3(BJ), 0.43 eV (19%) in rev-vdW-DF2, 0.49 eV (21%) in RPBE. Of 8 differences over 0.3 eV between those cases, r²SCAN+rVV10 had the right sign in 8, and was off by 0.63 eV (39%) on average. Most of the references rest on desorption peaks with an assumed prefactor, and are uncertain by about 15%. The largest misses, on diamond, are each for one mechanism. RPBE has no dispersion term, so can put a state that dispersion binds, as it does a large adsorbed molecule, far too high. The methods' agreement is therefore also counted without it. A value “on a cluster” is a hybrid's on the slab, corrected to the named method on a cluster that is cut from it, and so isn't independent of that hybrid's."}, {"for": ["none"], "about": "Plane-wave PAW DFT on slabs in the DFT code, with no zero-point terms. A learned potential proposed the structures, r²SCAN+rVV10 converged them, and any other method is a single point on those. This sort of step missed our check against measurements. Against 6 measured barriers to the desorption of H₂ from Si, Ge and diamond, and of HCl and HBr from Ge, with zero-point terms added and the lowest of our mechanisms for each, r²SCAN+rVV10 was off by 0.33 eV on average (15% of their mean size), and too high in 4. On the same structures the error was 0.34 eV (15%) in HSE06-D3(BJ), 0.43 eV (19%) in rev-vdW-DF2, 0.49 eV (21%) in RPBE. Of 8 differences over 0.3 eV between those cases, r²SCAN+rVV10 had the right sign in 8, and was off by 0.63 eV (39%) on average. Most of the references rest on desorption peaks with an assumed prefactor, and are uncertain by about 15%. The largest misses, on diamond, are each for one mechanism. RPBE has no dispersion term, so can put a state that dispersion binds, as it does a large adsorbed molecule, far too high. The methods' agreement is therefore also counted without it."}], "members": [{"member": "H", "r²SCAN+rVV10": 1.83, "HSE06-D3(BJ)": 1.82, "rev-vdW-DF2": 1.53, "RPBE": 1.55, "ωB97M-V on a cluster": 2.01}, {"member": "none", "r²SCAN+rVV10": 1.65, "HSE06-D3(BJ)": 1.67, "rev-vdW-DF2": 1.42, "RPBE": 1.44}], "agreement": {"margin": 0.03, "all methods but RPBE and ωB97M-V on a cluster": {"on_each_member's_sign": {"agree": 2, "disagree": 0}, "on_each_pair's_order": {"agree": 1, "disagree": 0}}, "all methods": {"on_each_member's_sign": {"agree": 2, "disagree": 0}, "on_each_pair's_order": {"agree": 1, "disagree": 0}}, "HSE06-D3(BJ) against r²SCAN+rVV10": {"on_each_member's_sign": {"agree": 2, "disagree": 0}, "on_each_pair's_order": {"agree": 1, "disagree": 0}, "mean_difference": 0.005, "mean_absolute_difference_as_percent_of_the_mean_size": 0.9, "mean_absolute_difference_in_changes_between_members_as_percent_of_their_mean_size": 16.7}, "rev-vdW-DF2 against r²SCAN+rVV10": {"on_each_member's_sign": {"agree": 2, "disagree": 0}, "on_each_pair's_order": {"agree": 1, "disagree": 0}, "mean_difference": -0.265, "mean_absolute_difference_as_percent_of_the_mean_size": 15.2, "mean_absolute_difference_in_changes_between_members_as_percent_of_their_mean_size": 38.9}, "RPBE against r²SCAN+rVV10": {"on_each_member's_sign": {"agree": 2, "disagree": 0}, "on_each_pair's_order": {"agree": 1, "disagree": 0}, "mean_difference": -0.245, "mean_absolute_difference_as_percent_of_the_mean_size": 14.1, "mean_absolute_difference_in_changes_between_members_as_percent_of_their_mean_size": 38.9}}}, {"quantity": "the largest rise on the whole way from the reactants to the products, any desorption included, in eV", "methods_and_checks": [{"for": ["H"], "about": "Plane-wave PAW DFT on slabs in the DFT code, with no zero-point terms. A learned potential proposed the structures, r²SCAN+rVV10 converged them, and any other method is a single point on those. This sort of step missed our check against measurements. Against 6 measured barriers to the desorption of H₂ from Si, Ge and diamond, and of HCl and HBr from Ge, with zero-point terms added and the lowest of our mechanisms for each, r²SCAN+rVV10 was off by 0.33 eV on average (15% of their mean size), and too high in 4. On the same structures the error was 0.34 eV (15%) in HSE06-D3(BJ), 0.43 eV (19%) in rev-vdW-DF2, 0.49 eV (21%) in RPBE. Of 8 differences over 0.3 eV between those cases, r²SCAN+rVV10 had the right sign in 8, and was off by 0.63 eV (39%) on average. Most of the references rest on desorption peaks with an assumed prefactor, and are uncertain by about 15%. The largest misses, on diamond, are each for one mechanism. RPBE has no dispersion term, so can put a state that dispersion binds, as it does a large adsorbed molecule, far too high. The methods' agreement is therefore also counted without it. A value “on a cluster” is a hybrid's on the slab, corrected to the named method on a cluster that is cut from it, and so isn't independent of that hybrid's."}, {"for": ["none"], "about": "Plane-wave PAW DFT on slabs in the DFT code, with no zero-point terms. A learned potential proposed the structures, r²SCAN+rVV10 converged them, and any other method is a single point on those. This sort of step missed our check against measurements. Against 6 measured barriers to the desorption of H₂ from Si, Ge and diamond, and of HCl and HBr from Ge, with zero-point terms added and the lowest of our mechanisms for each, r²SCAN+rVV10 was off by 0.33 eV on average (15% of their mean size), and too high in 4. On the same structures the error was 0.34 eV (15%) in HSE06-D3(BJ), 0.43 eV (19%) in rev-vdW-DF2, 0.49 eV (21%) in RPBE. Of 8 differences over 0.3 eV between those cases, r²SCAN+rVV10 had the right sign in 8, and was off by 0.63 eV (39%) on average. Most of the references rest on desorption peaks with an assumed prefactor, and are uncertain by about 15%. The largest misses, on diamond, are each for one mechanism. RPBE has no dispersion term, so can put a state that dispersion binds, as it does a large adsorbed molecule, far too high. The methods' agreement is therefore also counted without it."}], "members": [{"member": "H", "r²SCAN+rVV10": 2.13, "HSE06-D3(BJ)": 2.1, "rev-vdW-DF2": 1.73, "RPBE": 1.55, "ωB97M-V on a cluster": 2.16}, {"member": "none", "r²SCAN+rVV10": 1.92, "HSE06-D3(BJ)": 1.87, "rev-vdW-DF2": 1.57, "RPBE": 1.44}], "agreement": {"margin": 0.03, "all methods but RPBE and ωB97M-V on a cluster": {"on_each_member's_sign": {"agree": 2, "disagree": 0}, "on_each_pair's_order": {"agree": 1, "disagree": 0}}, "all methods": {"on_each_member's_sign": {"agree": 2, "disagree": 0}, "on_each_pair's_order": {"agree": 1, "disagree": 0}}, "HSE06-D3(BJ) against r²SCAN+rVV10": {"on_each_member's_sign": {"agree": 2, "disagree": 0}, "on_each_pair's_order": {"agree": 1, "disagree": 0}, "mean_difference": -0.04, "mean_absolute_difference_as_percent_of_the_mean_size": 2.0, "mean_absolute_difference_in_changes_between_members_as_percent_of_their_mean_size": 9.5}, "rev-vdW-DF2 against r²SCAN+rVV10": {"on_each_member's_sign": {"agree": 2, "disagree": 0}, "on_each_pair's_order": {"agree": 1, "disagree": 0}, "mean_difference": -0.375, "mean_absolute_difference_as_percent_of_the_mean_size": 18.5, "mean_absolute_difference_in_changes_between_members_as_percent_of_their_mean_size": 23.8}, "RPBE against r²SCAN+rVV10": {"on_each_member's_sign": {"agree": 2, "disagree": 0}, "on_each_pair's_order": {"agree": 1, "disagree": 0}, "mean_difference": -0.53, "mean_absolute_difference_as_percent_of_the_mean_size": 26.2, "mean_absolute_difference_in_changes_between_members_as_percent_of_their_mean_size": 47.6}}}, {"quantity": "the reaction energy, in eV", "methods_and_checks": [{"for": ["H"], "about": "Plane-wave PAW DFT on slabs in the DFT code, with no zero-point terms. A learned potential proposed the structures, r²SCAN+rVV10 converged them, and any other method is a single point on those. This sort of step missed our check against measurements. Against 6 measured barriers to the desorption of H₂ from Si, Ge and diamond, and of HCl and HBr from Ge, with zero-point terms added and the lowest of our mechanisms for each, r²SCAN+rVV10 was off by 0.33 eV on average (15% of their mean size), and too high in 4. On the same structures the error was 0.34 eV (15%) in HSE06-D3(BJ), 0.43 eV (19%) in rev-vdW-DF2, 0.49 eV (21%) in RPBE. Of 8 differences over 0.3 eV between those cases, r²SCAN+rVV10 had the right sign in 8, and was off by 0.63 eV (39%) on average. Most of the references rest on desorption peaks with an assumed prefactor, and are uncertain by about 15%. The largest misses, on diamond, are each for one mechanism. RPBE has no dispersion term, so can put a state that dispersion binds, as it does a large adsorbed molecule, far too high. The methods' agreement is therefore also counted without it. A value “on a cluster” is a hybrid's on the slab, corrected to the named method on a cluster that is cut from it, and so isn't independent of that hybrid's."}, {"for": ["none"], "about": "Plane-wave PAW DFT on slabs in the DFT code, with no zero-point terms. A learned potential proposed the structures, r²SCAN+rVV10 converged them, and any other method is a single point on those. This sort of step missed our check against measurements. Against 6 measured barriers to the desorption of H₂ from Si, Ge and diamond, and of HCl and HBr from Ge, with zero-point terms added and the lowest of our mechanisms for each, r²SCAN+rVV10 was off by 0.33 eV on average (15% of their mean size), and too high in 4. On the same structures the error was 0.34 eV (15%) in HSE06-D3(BJ), 0.43 eV (19%) in rev-vdW-DF2, 0.49 eV (21%) in RPBE. Of 8 differences over 0.3 eV between those cases, r²SCAN+rVV10 had the right sign in 8, and was off by 0.63 eV (39%) on average. Most of the references rest on desorption peaks with an assumed prefactor, and are uncertain by about 15%. The largest misses, on diamond, are each for one mechanism. RPBE has no dispersion term, so can put a state that dispersion binds, as it does a large adsorbed molecule, far too high. The methods' agreement is therefore also counted without it."}], "members": [{"member": "H", "r²SCAN+rVV10": 2.13, "HSE06-D3(BJ)": 2.1, "rev-vdW-DF2": 1.73, "RPBE": 1.42, "ωB97M-V on a cluster": 2.16}, {"member": "none", "r²SCAN+rVV10": 1.92, "HSE06-D3(BJ)": 1.87, "rev-vdW-DF2": 1.57, "RPBE": 1.24}], "agreement": {"margin": 0.03, "all methods but RPBE and ωB97M-V on a cluster": {"on_each_member's_sign": {"agree": 2, "disagree": 0}, "on_each_pair's_order": {"agree": 1, "disagree": 0}}, "all methods": {"on_each_member's_sign": {"agree": 2, "disagree": 0}, "on_each_pair's_order": {"agree": 1, "disagree": 0}}, "HSE06-D3(BJ) against r²SCAN+rVV10": {"on_each_member's_sign": {"agree": 2, "disagree": 0}, "on_each_pair's_order": {"agree": 1, "disagree": 0}, "mean_difference": -0.04, "mean_absolute_difference_as_percent_of_the_mean_size": 2.0, "mean_absolute_difference_in_changes_between_members_as_percent_of_their_mean_size": 9.5}, "rev-vdW-DF2 against r²SCAN+rVV10": {"on_each_member's_sign": {"agree": 2, "disagree": 0}, "on_each_pair's_order": {"agree": 1, "disagree": 0}, "mean_difference": -0.375, "mean_absolute_difference_as_percent_of_the_mean_size": 18.5, "mean_absolute_difference_in_changes_between_members_as_percent_of_their_mean_size": 23.8}, "RPBE against r²SCAN+rVV10": {"on_each_member's_sign": {"agree": 2, "disagree": 0}, "on_each_pair's_order": {"agree": 1, "disagree": 0}, "mean_difference": -0.695, "mean_absolute_difference_as_percent_of_the_mean_size": 34.3, "mean_absolute_difference_in_changes_between_members_as_percent_of_their_mean_size": 14.3}}}]}